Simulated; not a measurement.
{"formula": "LiInTe2", "space_group": "I-42d", "property": "refractive index and optical absorption", "method": {"name": "r²SCAN+rVV10 by independent particles, moved to HSE06's gap, without excitons, local fields, phonons or spin–orbit coupling", "program": "dft", "known_error": "In our tests on 54 crystals with direct gaps over 1.2 eV, it missed the refractive index measured below the gap by 3% on average, while Abbe numbers were about a quarter too high, and absorption near the edge was often only half the measured."}, "notes": ["The onsets share the error of HSE06's gap. In our tests on 150 semiconductors to which it gave 1 to 4 eV, HSE06 missed the measured gap by 0.3 eV on average, and was up to about 1 eV too narrow in ionic ones.", "The remaining notes are on the crystal's structure and ground state.", "The gap in r²SCAN+rVV10 is typically 20 to 30% too narrow, by our tests.", "With spin–orbit coupling a gap in r²SCAN+rVV10 is usually too narrow, so it needn't be nearer the real one than the gap without."], "caution": "Some of these results are doubtful; see the notes after them.", "values": {"refractive_index_at_long_wavelengths": 2.56, "electronic_permittivity": 6.56, "refractive_index_at_589_nm": 2.89, "refractive_index_at_589_nm_by_polarisation": {"across c": 2.88, "along c": 2.9}, "birefringence_at_long_wavelengths": 0.006, "birefringence_at_589_nm": 0.029, "abbe_number": null, "onset_of_direct_absorption_at_1_per_μm_eV": 2.39, "onset_above_band_gap_eV": 0.08, "onset_of_direct_absorption_at_10_per_μm_eV": 2.85, "direct_absorption_at_589_nm_per_μm": 0, "efficiency_of_an_ideal_solar_cell_0.5_μm_thick_by_direct_absorption_percent": 14.5}, "structure": {"cell": {"a": 6.441, "c": 12.598}, "sites": [["Li", "4a", 0, 0, 0], ["In", "4b", 0, 0, 0.5], ["Te", "8d", 0.2422, 0.25, 0.125]], "relaxed_in": "r²SCAN+rVV10", "starting_structure": "a calculated one from the Materials Project"}, "ground_state": {"method": "r²SCAN+rVV10", "program": "dft", "energy_above_hull_meV_per_atom": 0, "magnetic_order": "none"}, "notes_on_the_results": {"notes": ["Every transition is moved up by 0.38 eV, which makes the least direct gap 2.32 eV, as in HSE06. That is also its band gap.", "The transition across r²SCAN+rVV10's least direct gap, at Γ, is allowed: its Kane energy 2|p|²/m is 2.78 eV, as a mean over polarisations (0.00 across c and 8.3 along c). Another strong transition lies only 0.09 eV higher, and isn't counted.", "The polarisations' onsets lie close together: their spread, from where one reaches 1 per μm to where all do, is 0.08 eV.", "Up to 9 eV, the mean ε₂, smoothed, has peaks of 7.5 at 3.2 eV, 8.4 at 4.5 eV and 9.4 at 5.5 eV.", "The mean index rises by 0.4013 from 656 to 486 nm, for an Abbe number of 4.7, which doesn't count, since the crystal absorbs at or near those wavelengths.", "Sunlight (AM1.5G) offers 8.7 mA/cm² above the band gap of 2.32 eV, of which a film 500 nm thick on a mirror, with no reflection at its front, absorbs 7.8. With only the radiative loss of a perfect absorber with that gap, a film's efficiency would be 14.5%.", "Spin–orbit coupling, which is left out, narrows the least direct gap by 0.30 eV, and may move the onsets by as much. The absorption at 589 nm could then be much stronger."]}, "run_times": {"this_property": ["HSE06 single point with band energies (8 atoms, 32 k-points, bands at 2 k-points): 24 s on 16 vCPUs (Intel Xeon).", "r²SCAN+rVV10 single point with independent-particle optics, 2 runs (8 atoms, 75 k-points): 34 s (1 k-point for the optics, 17 empty bands) and 97 s (46 empty bands) on 4 vCPUs (AMD EPYC).", "Together these used 15 vCPU-minutes."]}}